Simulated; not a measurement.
{"formula": "SnSb2O3Br2", "space_group": "P2_1/m", "property": "relaxed structure and formation energy", "method": {"name": "r²SCAN+rVV10", "program": "our DFT code", "known_error": "On crystals of molecules or chains in our tests, it missed measured formation enthalpies by 0.07 eV per atom and volumes by 3% on average. Its competing phases and elements may have used any of our builds. Put on one zero, their energies agreed within 0.13 meV per atom in nine of ten, but about one magnetic run in fifty ended in another state."}, "notes": ["The values with spin–orbit coupling rest on a further run, with no atom moved. All the others leave it out. In our tests on six compounds, our DFT code and VASP differed by 0.01 eV per atom on average in the coupling's effect on the formation energy.", "The hull is built from a list of measured and predicted phases of these elements, in the same method. Most of those were relaxed by a learned potential and then loosely by DFT, which in a few left the potential's cell as it was.", "A label such as O1 counts that element's sites, in the structure's order.", "Our list of phases has no other structure of this formula, so none was compared.", "The gap in r²SCAN+rVV10 is typically 20 to 30% too narrow, by our tests."], "structure": {"cell": {"a": 6.336, "b": 7.781, "c": 8.226, "beta": 108.36}, "sites": [["Sn", "2e", 0.0937, 0.25, 0.0656], ["Sb", "4f", 0.3842, 0.0278, 0.7954], ["O", "2e", 0.532, 0.25, 0.8209], ["O", "4f", 0.3244, 0.0615, 0.0257], ["Br", "2e", 0.3626, 0.25, 0.4035], ["Br", "2e", 0.9736, 0.25, 0.6861]], "relaxed_in": "r²SCAN+rVV10", "before_relaxation": {"source": "a calculated one from the Open Quantum Materials Database", "space_group": "P-1", "cell": {"a": 6.168, "b": 7.898, "c": 8.148, "alpha": 90.49, "beta": 93.96, "gamma": 107.29}, "sites": [["Sn", "2i", 0.0374, 0.4976, 0.2397], ["Sb", "2i", 0.3917, 0.2831, 0.5168], ["Sb", "2i", 0.416, 0.2856, 0.9566], ["O", "2i", 0.2894, 0.3275, 0.7349], ["O", "2i", 0.3031, 0.4977, 0.0496], ["O", "2i", 0.3049, 0.5052, 0.4385], ["Br", "2i", 0.0907, 0.8651, 0.6595], ["Br", "2i", 0.2967, 0.8765, 0.2095]]}}, "values": {"formation_energy_eV_per_atom": -1.191, "energy_above_hull_meV_per_atom": 77, "cohesive_energy_eV_per_atom": 3.76, "band_gap_eV": 2.61, "gap_is_direct": true, "least_direct_gap_eV": 2.61, "density_g_per_cm3": 4.92, "volume_Å3_per_atom": 24.06, "magnetic_order": "none", "formation_energy_with_spin_orbit_eV_per_atom": -1.178, "band_gap_with_spin_orbit_eV": 2.56, "least_direct_gap_with_spin_orbit_eV": 2.56, "dimensions_of_bonding": 1, "is_polar": false, "nearest_neighbours_Å": {"Sb–O": 1.95, "Sn–O": 2.17, "Sn–Br": 2.77}, "neighbours": {"Sn": "2 O at 2.17 Å (85° apart) and 2 Br at 2.77 and 2.97 Å [SnO₂Br₂, all to one side, with angles of 79, 85 and 158°]", "Sb": "3 O (1 at 1.95, 1 at 2.06 and 1 at 2.08 Å), 2 Br at 3.02 and 3.40 Å and 1 Sb at 3.25 Å [1 more Br at 3.62 Å]", "O1": "2 Sb at 1.95 Å (125° apart)", "O2": "2 Sb at 2.06 and 2.08 Å and 1 Sn at 2.17 Å", "Br1": "1 Sn at 2.77 Å and 2 Sb at 3.40 Å", "Br2": "1 Sn at 2.97 Å and 2 Sb at 3.02 Å"}, "shortest_distances_of_other_pairs_Å": {"Sn–Sb": 3.73}, "lowest_mixture_of_other_formulas": [{"formula": "SnO2", "space_group": "P4_2/mnm", "share_of_atoms": 0.375, "formation_energy_eV_per_atom": -1.953, "structure_is_from": "the Materials Project"}, {"formula": "SbOBr", "space_group": "P2_1/c", "share_of_atoms": 0.375, "formation_energy_eV_per_atom": -1.133, "structure_is_from": "the Materials Project"}, {"formula": "SbBr3", "space_group": "Pnma", "share_of_atoms": 0.167, "formation_energy_eV_per_atom": -0.663, "structure_is_from": "the Materials Project"}, {"formula": "Sb", "share_of_atoms": 0.083}], "energy_above_that_mixture_meV_per_atom": 77}, "notes_on_the_results": {"notes": ["DFT reaches this structure both by itself and after a learned potential has taken the relaxation's first steps. No distortion of lower symmetry was looked for, except any that an order of spins or orbitals brings, so the crystal may be unstable against one.", "The crystal's relaxation began in space group P-1 with 16 atoms in the primitive cell, and ended within 0.03 Å of the higher symmetry of space group P2_1/m.", "Through its 2 O and 2 Br, Sn shares edges with 4 Sb. Through its 3 O and 2 Br, Sb shares edges with 2 Sn and 2 Sb, and a corner with 1 Sb (Sb–Br–Sb 79°).", "The strongest bonds, judged by their lengths, form chains, and the shortest contact between those is O–Br at 3.26 Å.", "The formation energy is relative to grey Sn, rhombohedral Sb, O₂ molecules and solid Br₂.", "No moments survive from a start with parallel spins.", "The band gap is direct, at Γ."]}, "run_times": {"relaxation_and_ground_state": ["The learned potential PET-MAD, first guess at the structure, which DFT may not use (16 atoms): 15 s on 4 vCPUs (AMD EPYC).", "Our DFT code, r²SCAN+rVV10 single point, 2 runs (16 atoms, 24 k-points, spin-polarised): 9 to 11 s each on 16 vCPUs (Intel Xeon).", "Our DFT code, r²SCAN+rVV10 single point (16 atoms, 3×3×3 k-mesh): 17 s on 4 vCPUs (Intel Xeon).", "Our DFT code, r²SCAN+rVV10 relaxation, 5 runs (16 atoms): from 3 s (3×3×3 k-mesh, 2 steps) to 29 s (24 k-points, 14 steps) on 16 vCPUs, summing to 64 s.", "Our DFT code, r²SCAN+rVV10 single point with band energies, 3 runs (16 atoms, 24 k-points): from 4 s (bands at 15 k-points) to 7 s (bands at 104 k-points) on 16 vCPUs, summing to 17 s.", "Our DFT code, r²SCAN+rVV10+SOC single point with band energies (16 atoms, 3×3×3 k-mesh, bands at 13 k-points): 10 s on 16 vCPUs (AMD EPYC).", "Together these used 32 vCPU-minutes."]}}